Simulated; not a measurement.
{"formula": "Ba5In2Sn", "space_group": "I4/mcm", "property": "Bader charges", "method": {"name": "r²SCAN, with Bader's analysis of the density", "program": "our DFT code", "known_error": "In our tests on over 100 crystals, our DFT code's and VASP's mean charges of an element differed by 0.01 e in the median, and by about 0.3 e at most, in perchlorates, where our DFT code's match a calculation with all the electrons."}, "notes": ["A Bader charge is not an oxidation state: in a salt it's usually smaller, and in an alloy it also counts how the atoms share the space.", "Our own script averages the atoms' charges, and gives any maximum of the density on a bond between two like atoms of a non-metal or metalloid to those atoms.", "Electrons between the atoms, as in an electride, count as an atom's unless the density has a maximum there.", "The values leave out spin–orbit coupling."], "caution": "The crystal's structure or ground state is in some doubt; see the notes after the results.", "structure": {"cell": {"a": 9.097, "c": 17.266}, "sites": [["Ba", "4c", 0, 0, 0], ["Ba", "16l", 0.1821, 0.6821, 0.1459], ["In", "8h", 0.3902, 0.8902, 0], ["Sn", "4a", 0, 0, 0.25]], "relaxed_in": "r²SCAN", "starting_structure": "a calculated one from the Alexandria database"}, "values": {"mean_charges_e": {"Ba": 1.06, "In": -1.49, "Sn": -2.31}, "mean_basin_volumes_Å3": {"Ba": 37.0, "In": 50.9, "Sn": 70.3}}, "ground_state": {"method": "r²SCAN", "program": "our DFT code", "energy_above_hull_meV_per_atom": 29, "magnetic_order": "ferromagnetic", "kind_of_order_is_decided_in_this_method": false}, "notes_on_the_results": {"notes": ["The remaining notes are on the crystal's structure and ground state.", "The magnetic order is undecided, since the lowest states are too close to rank with confidence. DFT often gives a metal weak moments that the real one lacks, so this one's may not be real."]}, "run_times": {"this_property": ["Our DFT code, r²SCAN single point with Bader charges (16 atoms, 147 k-points, spin-polarised): 65 s on 16 vCPUs (AMD EPYC)."]}}